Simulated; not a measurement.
{"formula": "Fe7Se8", "space_group": "P3_121", "property": "Bader charges", "method": {"name": "r²SCAN, with Bader's analysis of the density", "program": "our DFT code", "known_error": "In our tests on over 100 crystals, our DFT code's and VASP's mean charges of an element differed by 0.01 e in the median, and by about 0.3 e at most, in perchlorates, where our DFT code's match a calculation with all the electrons."}, "notes": ["Sites are numbered by element in the order of the structure's list, and are given only where an element's atoms differ by 0.05 e or more.", "A Bader charge is not an oxidation state: in a salt it's usually smaller, and in an alloy it also counts how the atoms share the space.", "Our own script averages the atoms' charges, and gives any maximum of the density on a bond between two like atoms of a non-metal or metalloid to those atoms.", "The remaining notes are on the crystal's structure and ground state.", "r²SCAN's large moments can open a gap in a chalcogenide or pnictide of Fe, Co or Ni that is really a metal, as FeSe is, though a real gap may also be over twice as wide.", "r²SCAN can choose the wrong magnetic order, or give one to a crystal that really has none."], "caution": "The crystal's structure or ground state is in some doubt; see the notes after the results.", "structure": {"cell": {"a": 7.275, "c": 18.036}, "sites": [["Fe", "3a", -0.0631, 0, "1/3"], ["Fe", "3a", 0.5308, 0, "1/3"], ["Fe", "3b", -0.0238, 0, "5/6"], ["Fe", "6c", 0.0053, 0.4695, 0.005], ["Fe", "6c", -0.0039, 0.4607, 0.4992], ["Se", "6c", 0.1768, 0.339, 0.0957], ["Se", "6c", 0.1742, 0.3279, 0.4122], ["Se", "6c", 0.1726, 0.3312, 0.746], ["Se", "6c", 0.3388, 0.67, 0.2517]], "relaxed_in": "r²SCAN", "starting_structure": "one from the Crystallography Open Database, whose cell is measured, but whose atoms' places may be assumed or poorly refined"}, "values": {"mean_charges_e": {"Fe": 1.0, "Se": -0.87}, "charges_of_unlike_sites_e": {"Fe1": 0.96, "Fe2": 0.99, "Fe3": 1.0, "Fe4": 1.02, "Fe5": 1.0}, "mean_basin_volumes_Å3": {"Fe": 11.3, "Se": 24.6}}, "ground_state": {"method": "r²SCAN", "program": "our DFT code", "energy_above_hull_meV_per_atom": 105, "magnetic_order": "ferrimagnetic"}, "notes_on_the_results": {"notes": ["The remaining notes are on the crystal's structure and ground state.", "The crystal's relaxation moved far from the starting structure.", "Its volume ends 6% larger than in the measured structure from which it began, which is beyond the usual error."]}, "run_times": {"this_property": ["Our DFT code, r²SCAN single point with Bader charges (45 atoms, 50 k-points, spin-polarised): 5.2 min on 16 vCPUs (AMD EPYC)."]}}